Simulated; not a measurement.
{"material": "amorphous Si₆₈Ca₂₆Mg₆ oxide", "nominal_atomic_percent": {"Ca": 9.7, "Mg": 2.24, "O": 62.69, "Si": 25.37}, "how_its_cells_were_made": "The learned potential PET-MAD-S 1.6 cooled 6 melts of about 100 atoms (starting temperature 3500 to 4200 K) at 77 to 93 K/ps, with its pressure corrected to DFT's, to 45% of their starting temperature, and then to 300 K in a few ps. VASP, in r²SCAN+rVV10 without spin, then relaxed each glass's atoms and volume at 0 K. Springs kept the hot anions from pairing. So fast a quench leaves more disorder than a real glass has, and the composition may really crystallise or unmix.", "cell": "Number 5 of 6. One cell's values scatter about the glass's.", "atoms_in_the_cell": {"Ca": 10, "Mg": 2, "O": 64, "Si": 26}, "structure": {"method": "A learned potential's quench, last relaxed in r²SCAN+rVV10 by our DFT code.", "cubic_cell_side_angstrom": 11.175, "positions_angstrom": {"Ca": [[0.54, 5.57, 1.87], [3.69, 6.05, 7.67], [3.07, 8.07, 2.33], [10.57, 1.87, 0.04], [6.88, 7.3, 8.76], [6.3, 9.82, 0.01], [4.77, 9.36, 5.54], [1.71, 1.82, 2.27], [9.63, 3.43, 3.41], [4.43, 1.98, 4.63]], "Mg": [[9.68, 9.24, 9.61], [6.05, 3.77, 2.61]], "O": [[7.35, 9.92, 5.75], [2.46, 6.06, 3.17], [0.02, 1.09, 7.37], [10.75, 7.05, 5.93], [3.26, 10.19, 10.48], [3.01, 3.84, 4.58], [6.37, 10.82, 8.07], [11.16, 7.93, 9.57], [6.51, 2.98, 4.39], [4.86, 0.34, 6.05], [5.2, 8.55, 9.69], [1.26, 0.41, 0.57], [1.58, 10.94, 5.8], [9.39, 10.66, 4.1], [0.75, 2.26, 5.11], [1.75, 5.79, 10.26], [3.9, 10.03, 7.92], [5.96, 3.59, 6.9], [3.67, 4.17, 0.11], [3.67, 1.45, 0.13], [9.94, 7.25, 1.21], [2.72, 7.93, 9.09], [8.76, 8.04, 4.6], [2.75, 3.66, 8.92], [2.0, 1.09, 9.33], [2.46, 2.03, 6.9], [5.19, 8.72, 1.75], [0.78, 3.76, 3.19], [9.95, 0.15, 9.54], [8.21, 5.67, 0.03], [4.07, 2.76, 2.39], [10.31, 4.94, 7.56], [6.97, 0.66, 10.87], [8.33, 9.08, 8.13], [1.25, 3.29, 0.03], [1.31, 6.37, 7.8], [6.86, 5.49, 5.35], [2.93, 9.24, 4.26], [8.52, 3.57, 6.08], [4.4, 1.45, 8.46], [7.86, 4.75, 8.3], [4.12, 5.98, 5.37], [9.45, 2.59, 8.43], [0.76, 10.67, 3.35], [7.4, 7.27, 1.95], [2.96, 0.66, 3.73], [10.18, 9.82, 1.7], [10.3, 1.31, 2.34], [7.18, 9.59, 3.19], [10.18, 4.11, 1.13], [8.71, 0.4, 7.17], [5.78, 7.67, 4.14], [4.99, 5.24, 3.13], [9.94, 5.64, 3.83], [8.12, 8.3, 10.74], [1.01, 4.82, 5.77], [5.59, 7.44, 6.73], [1.2, 8.08, 1.2], [8.34, 2.96, 11.02], [5.42, 5.38, 8.82], [6.38, 2.83, 9.34], [5.88, 2.9, 0.68], [7.85, 4.11, 2.19], [11.07, 7.98, 3.43]], "Si": [[6.36, 8.24, 2.71], [8.24, 9.56, 4.42], [6.91, 2.22, 10.74], [2.27, 4.22, 10.44], [6.32, 4.14, 8.43], [8.63, 4.28, 0.81], [1.37, 3.72, 4.66], [2.1, 10.61, 4.27], [6.95, 3.87, 5.62], [3.62, 5.27, 3.9], [10.09, 7.09, 4.41], [4.9, 0.16, 7.62], [9.08, 3.93, 7.6], [10.42, 10.97, 2.86], [8.41, 7.16, 0.68], [4.25, 2.81, 0.81], [7.73, 10.31, 7.32], [2.91, 2.09, 8.45], [1.29, 7.1, 9.32], [10.96, 8.38, 1.84], [1.17, 1.23, 6.3], [0.2, 5.82, 6.73], [3.78, 9.16, 9.32], [2.48, 0.44, 10.76], [9.82, 1.0, 8.19], [5.67, 6.58, 5.36]]}}, "density": {"method": "The volume that VASP's r²SCAN+rVV10 gave after the learned potential's quench.", "known_error": "It was 4% from the measured density (root mean square) in 45 oxide glasses and dense films.", "g_per_cm3": 2.62}, "thermal_conductivity": {"method": "Calculated by the harmonic theory of Allen and Feldman, in r²SCAN+rVV10 without spin, by our plane-wave PAW DFT code. That relaxed the cell's atoms again at its volume, to 0.003 eV/Å, and found its force constants by perturbation theory, at 500 eV and Γ. They were interpolated to 4×4×4 wavevectors, with the long-ranged forces of the Born charges. A mode's diffusivity sums its couplings to the others by the heat flux, and we gave that sum's delta function a Gaussian's standard deviation of 1.3 meV, which is four spacings of the lower half of the modes. The modes have Bose–Einstein statistics, and the structure is frozen at every temperature. Anharmonicity, the long free paths of sound waves, any electrons' heat and a film's interfaces are left out.", "known_error": "It usually reads low, and it failed its check on films. For about 55 bulk oxide glasses at room temperature, it gave a median 0.8 of the measured value, and 0.65 to 1.1 for eight in ten. About a quarter of those were measured as diffusivities, which we multiplied by our own heat capacities. For 19 oxide and nitride films the median was 0.8 too, but that range was 0.5 to 1.6, and it predicted the changes between one laboratory's films no better than assuming none. In–Zn and In–Ga–Zn oxides read 0.45 to 0.75, and no oxide of Hf or Zr could be checked. Other temperatures are nearly unchecked, and the cold values can be much lower still, as Si₃N₄'s was at 100 K.", "at_300_k_w_per_m_k": 0.855, "along_x_y_and_z_at_300_k_w_per_m_k": [0.91, 0.92, 0.735], "by_temperature_w_per_m_k": {"100 K": 0.448, "150 K": 0.611, "200 K": 0.721, "250 K": 0.798, "300 K": 0.855, "400 K": 0.933, "500 K": 0.981, "600 K": 1.01}}, "dielectric_response": {"method": "Perturbation theory in r²SCAN+rVV10 by our DFT code, on a shifted 2×2×2 mesh, with the ions' part from the harmonic modes at Γ. One soft mode can dominate that part in a cell.", "known_error": "These weren't themselves checked against measurements. In 356 oxide cells both constants were a median 2% above those of a method in VASP, whose static constant erred by about 25% against measured oxides. That one was 1.6 to 1.8 times too high for five of nine films with much La or Zr, and only 0.4 to 0.6 of the four highest measured constants, those of Nb₂O₅, SrTa₂O₆, LaLuO₃ and a bismuth borate.", "electronic_dielectric_constant": 2.48, "static_dielectric_constant": 7.23, "mean_born_charges_e": {"Ca": 2.34, "Mg": 2.05, "O": -1.71, "Si": 3.14}}, "run_times": ["r²SCAN+rVV10 relaxation, perturbation theory with a field and Allen–Feldman sums in our DFT code (102 atoms): 450 s on 16 vCPUs (AMD EPYC)."]}